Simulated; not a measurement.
{"formula": "Cu4O3", "space_group": "I4_1/amd", "property": "effective masses", "method": {"name": "r²SCAN without spin–orbit coupling or phonons, as the bare bands' conductivity masses, averaged over each edge's carriers at 300 K", "program": "The DFT code and BoltzTraP2 26.3.1", "known_error": "We have no test on magnets or on bands as narrow as its electrons', whose masses depend strongly on the functional, and whose real carriers often hop as small polarons."}, "notes": ["A carrier's mass is the harmonic mean over directions.", "The distance to the next band is the least at one k-point, among the states within 0.1 eV of the edge.", "The masses are averaged over magnetic domains.", "The moments are held in their order, which a real crystal may have lost at 300 K. Another order, even of nearly the same energy, can halve or double a heavy mass.", "The remaining notes are on the crystal's structure and ground state.", "r²SCAN binds monovalent Cu in oxides too weakly against divalent Cu and the metal, by about 0.1 eV for each Cu atom in our test against measurement. So it makes Cu₂O unstable against CuO and Cu, though the real one is stable.", "r²SCAN can choose the wrong magnetic order, or give one to a crystal that really has none."], "caution": "Some of these results are doubtful; see the notes after them.", "values": {"electron_mass_mₑ": 3.2, "electron_masses_by_direction_mₑ": {"in the ab plane": 2.8, "along c": 4.7}, "electron_density_of_states_mass_mₑ": 3.0, "effective_density_of_conduction_states_at_300_K_per_cm3": 1.3e+20, "distance_to_the_next_conduction_band_of_its_spin_eV": 0.18, "hole_mass_mₑ": 1.8, "hole_masses_by_direction_mₑ": {"in the ab plane": 2.0, "along c": 1.6}, "hole_density_of_states_mass_mₑ": 2.8, "effective_density_of_valence_states_at_300_K_per_cm3": 1.1e+20, "distance_to_the_next_valence_band_of_its_spin_eV": 0.0}, "structure": {"origin_choice": 2, "cell": {"a": 5.799, "c": 9.845}, "sites": [["Cu", "8c", 0, 0, 0], ["Cu", "8d", 0, 0, 0.5], ["O", "4a", 0, 0.75, 0.125], ["O", "8e", 0, 0.25, 0.1366]], "relaxed_in": "r²SCAN", "starting_structure": "a measured one from the Crystallography Open Database"}, "ground_state": {"method": "r²SCAN", "program": "dft", "energy_above_hull_meV_per_atom": 13, "magnetic_order": "antiferromagnetic"}, "notes_on_the_results": {"notes": ["Two bands of one spin meet at the valence top.", "HSE06 puts a band edge in another valley, so the masses may differ from these.", "The gap of these bands, 0.61 eV, is well under HSE06's, 2.50, but HSE06 can overstate the gaps of such compounds, so either may be the nearer.", "The magnetic cell is twice as large as the crystal's primitive cell. That folds the bands, so the next band can be the same one, brought from another wavevector.", "The remaining notes are on the crystal's structure and ground state.", "In its magnetic order, a distortion strains the crystal by up to 0.4% and shifts atoms by up to 0.02 Å, which is averaged out in the structure that is given.", "Without a U, the gap in r²SCAN of a compound with moments on an open d shell can be several times too narrow."]}, "run_times": {"this_property": ["r²SCAN single point with band energies, 8 runs (28 atoms, 128 k-points, spin-polarised): from 40 s (bands at 1 k-point) to 4.6 min (bands at 160 k-points) on 16 vCPUs, summing to 24 min.", "BoltzTraP2, band interpolation and Boltzmann transport (28 atoms, 20 bands, 344 irreducible k-points): 11 s on 4 vCPUs (AMD EPYC).", "Together these used 6.5 vCPU-hours."]}}